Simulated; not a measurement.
{"property": "core-level binding energies and their shifts (XPS)", "surface": "bare amorphous InGaZnO₄", "species": "NH3 (ammonia), adsorbed whole. Its N is bonded to 1 Zn of the surface. It donates 1 hydrogen bond.", "structure_from": "r²SCAN+rVV10 in our DFT code relaxed it, after a search with a learned potential. It's the lowest structure found in which the adsorbate stays whole, and its reactions, which may lead lower, weren't searched for. In that functional it lies at -1.65 eV from the clean slab and the free adsorbate.", "series": ["Core levels after adsorption of the hydrides of C, N, O and F on bare amorphous InGaZnO₄, changing the element", "Core levels after adsorption of the hydrides of group 15 on bare amorphous InGaZnO₄, changing the element", "Core levels after adsorption of NHx on bare amorphous InGaZnO₄, changing the number of H"], "slab": "The slab was cut from a glass that the learned potential PET-MAD-S 1.6 quenched from the melt, and that r²SCAN+rVV10 relaxed to zero stress. Its lower part is held, and carries three split water molecules. That potential placed the water, and annealed the slab, and r²SCAN+rVV10 then chose among several forms. Here its cell has 51 O, 12 Zn, 12 In, 12 Ga, 9 H and N in all, on 1.16 nm², which makes 0.86 of the added species per nm². This is one patch of 1.2 nm² of one glass, whose sites differ from each other and from other patches'.", "definition": "A binding energy is the energy that takes one electron out of that atom's core shell, with the other electrons relaxed and the nuclei held, as in the main line of an X-ray photoelectron spectrum (XPS). It counts from the clean face's vacuum level, with the substrate's own lines held where they are on the clean face, as spectra are aligned in practice. A measured spectrum counts from the sample's Fermi level, and so lies several eV lower, so it's the distances between the lines here, the substrate's included, that compare with one. A shift is this line less the other, so that a positive one is a higher binding energy. Its initial-state part is the change in the depth of the shell's Kohn–Sham level without a hole, and its final-state part is the rest, which is negative where the hole is better screened. Satellites, multiplets and vibrations are left out.", "method": "Plane-wave PAW DFT in VASP 6.6.1, in r²SCAN, HSE06 and PBEsol, all on that one structure, with a cutoff of 450 eV, real-space projectors, Gaussian smearing of 0.05 eV, the Γ point, and the Coulomb kernel cut off across the vacuum. The PAW files are O, Zn, In_d, Ga_d, H and N_GW. Each energy is the difference of two self-consistent total energies, with and without the hole (ΔSCF). The hole is spherical and has no spin, and the rest of the core is frozen. The runs have no spin. The electron leaves the slab. Our own classical correction turns the thin slab, with a hole in every cell, into a thick solid with one hole. It treats the hole as a charge in a layered dielectric (after Komsa and Pasquarello, Phys. Rev. Lett. 110, 095505, 2013), whose permittivity is the slab's own answer to a field in r²SCAN. With a hole the bands' fillings are held, with few or no empty bands, so VASP's warnings of too few bands and of their order are expected. The energy is minimised until a step gains under 3 meV, or for at most 16 steps (twice, if those still gain over 30), in PBEsol from the ground state's orbitals, and then in each other functional from the last one's. That aims at the state which grows out of the ground state, though where the hole pulls an empty level down, electrons can drift into it. Charges are Bader's, from critic2, and count the hole's own. They're only a rough guide to a shift, since a hole makes its atom's basin swell, and the border between two atoms of one element moves easily. So a species' gain of Bader electrons overstates what the hole draws from the slab, most of all where its atom is bonded to the surface. A bond here is a distance within about 0.4 Å of the sum of two covalent radii.", "scale": "The calculation gives only differences, so each functional is made to match one measured line of each element, which no shift depends on: N 1s at 405.52 eV in NH3 gas (as given by Jana and Herbert, 2023); Zn 2p3/2 at 1021.8 eV from the Fermi level in zinc (as given by the X-Ray Data Booklet), with HSE06 made to match r²SCAN on ZnMe2 gas instead; Ga 2p3/2 at 1116.4 eV from the Fermi level in gallium (as given by the X-Ray Data Booklet), with HSE06 made to match r²SCAN on GaMe3 gas instead; In 3d5/2 at 443.9 eV from the Fermi level in indium (as given by the X-Ray Data Booklet), with HSE06 made to match r²SCAN on InMe3 gas instead; O 1s at 539.9 eV in H2O gas (as given by Ozaki et al., 2016). ", "known_errors": "Our lab check was on OH, water and small molecules on oxides, half of them on TiO₂. r²SCAN missed 14 measured shifts between two lines of one element in one sample by 0.30 eV on average, or 11% of their mean size (HSE06 by 0.31 eV and PBEsol by 0.29 eV), and by 1.1 at most, and had the right sign in 14 of the 14 of 0.2 eV or more. It missed 4 distances between lines of unlike elements by 0.34 eV on average, or 0.16% (HSE06 by 0.26 eV and PBEsol by 0.53 eV), and by 0.5 at most. That met our own marks. It had no case like this one, with such a species on this sort of substrate, so these values' errors may be larger. The scale of Zn, Ga and In is set in a metallic crystal, and carries over to other materials less well. On such scales r²SCAN's binding energies of gases were off from measurements by -0.1 to +0.1 eV for Sn, -1.2 to -0.3 eV for Ti, -1.1 to -0.3 eV for Cr, +0.3 to +0.4 eV for Fe and +0.2 to +0.9 eV for Co (at most 0.3%), and no other element was tested. A distance between such a line and another element's has that error too, and shifts between like compounds should be surer. On the molecules by which we chose the PAW files, r²SCAN's shifts differed on average from those of all-electron PySCF, whose whole core relaxes, by 0.04 eV for N (1%; 8 molecules; 0.02 eV in the final-state part alone), 0.14 eV for Zn (6%; 3 molecules; 0.29 eV in the final-state part alone), 0.04 eV for Ga (2%; 4 molecules; 0.29 eV in the final-state part alone), 0.04 eV for In (2%; 3 molecules; 0.08 eV in the final-state part alone) and 0.03 eV for O (2%; 8 molecules; 0.05 eV in the final-state part alone). In tests on a few insulators and semiconductors, a line moved by 0.03 eV on average and 0.16 at most with the holes twice as far apart, at the same coverage (21 holes, in PBEsol); by 0.03 eV on average and 0.10 at most with a thicker slab (9 holes, in PBEsol); by 0.01 eV on average and 0.08 at most with a finer k-mesh (15 holes, in PBEsol); by 0.03 eV on average and 0.13 at most with a cutoff of 600 eV and exact projectors (9 holes, in r²SCAN). Between our thin slabs of one compound, the distance of the substrate's own lines from each other varies by up to about 0.4 eV (0.7 in SrTiO₃). No shift of a surface species from a free molecule was checked against measurements, and such a one also has the error of the face's vacuum level. The lines are for this coverage, and include the field of the species in the other cells. In three PBEsol tests outside metals, a quarter of the coverage moved a line by 0.14 to 0.37 eV, or 14 to 27% of the species' change to the vacuum level. A line also depends on its structure: bonds 0.02 Å shorter moved one molecule's Hf 4f by 0.22 eV.", "substrate": {"about": "Its own lines are of a hole on one atom near the clean slab's middle, which is only 5 Å under its outermost atoms, moved by their initial-state shifts to the mean of that element's atoms there.", "binding_energy_eV": {"In 3d5/2": {"r²SCAN": 450.38, "HSE06": 450.5, "PBEsol": 450.19}, "Ga 2p3/2": {"r²SCAN": 1123.01, "HSE06": 1123.15, "PBEsol": 1122.76}, "Zn 2p3/2": {"r²SCAN": 1027.16, "HSE06": 1027.3, "PBEsol": 1027.0}, "O 1s": {"r²SCAN": 536.04, "HSE06": 536.05, "PBEsol": 536.09}}, "standard_deviation_of_those_atoms'_levels_in_r²SCAN_eV": {"In": 0.25, "Ga": 0.2, "Zn": 0.23, "O": 0.27}, "electronic_permittivity_in_the_slab's_middle_in_r²SCAN": 4.2, "change_of_the_vacuum_level_from_the_clean_face's_in_r²SCAN_eV": -0.87}, "lines": [{"line": "N 1s", "atom": "N1", "which_is": "N in NH3, bonded to 3 H, and to Zn of the surface", "atoms_like_it_with_itself": 1, "bond_lengths_ang": {"H": [1.01, 1.02, 1.04], "surface Zn": [2.04]}, "hydrogen_bonds": ["donated to O, 1.90 Å from the H"], "height_over_the_clean_face's_outermost_heavy_atom_ang": 0.3, "binding_energy_eV": {"r²SCAN": 406.65, "HSE06": 406.75, "PBEsol": 406.52}, "shifts": [{"from": "free NH3's N bonded to 3 H", "eV": {"r²SCAN": 1.13, "HSE06": 1.23, "PBEsol": 1.0}, "initial-state_part_in_r²SCAN_eV": 3.08, "final-state_part_in_r²SCAN_eV": -1.95}], "in_r²SCAN": {"bader_charge_without_and_with_the_hole_e": [-1.29, -1.26], "species'_gain_of_bader_electrons_with_the_hole": 0.23, "correction_for_the_hole's_images_already_included_eV": 2.84}}, {"line": "Zn 2p3/2", "atom": "Zn2", "which_is": "surface Zn bonded to 3 O, and to N of the species", "atoms_like_it_with_itself": 1, "bond_lengths_ang": {"O": [1.9, 1.97, 2.05], "species N": [2.04]}, "height_over_the_clean_face's_outermost_heavy_atom_ang": -1.6, "binding_energy_eV": {"r²SCAN": 1027.52, "HSE06": 1027.66, "PBEsol": 1027.4}, "shifts": [{"from": "the substrate's own line", "eV": {"r²SCAN": 0.36, "HSE06": 0.36, "PBEsol": 0.4}, "initial-state_part_in_r²SCAN_eV": 0.18, "final-state_part_in_r²SCAN_eV": 0.18}], "in_r²SCAN": {"bader_charge_without_and_with_the_hole_e": [1.28, 1.88], "correction_for_the_hole's_images_already_included_eV": 2.54}}], "agreement_of_the_functionals": {"shifts_whose_sign_they_agree_on": 2, "shifts_whose_sign_they_disagree_on": 0, "their_mean_span": "0.13 eV, or 18% of the shifts' mean size"}, "clean_face's_top_atoms'_binding_energies_in_r²SCAN_eV": ["Zn bonded to 3 O, 3.0 Å deep: 1027.48", "Zn bonded to 3 O, 1.9 Å deep: 1028.13"], "structure": {"about": "In Å, with z along the outward normal. The atoms with lines are numbered, and the rest of the species and the slab's nearest atoms follow.", "cell_ang": [[10.829, 0.0, 0.0], [0.318, 10.751, 0.0], [0.0, 0.0, 23.0]], "atoms": ["N1 0.00 0.00 0.00", "Zn2 0.08 0.70 -1.92", "H -0.61 -0.84 -0.01", "H -0.43 0.69 0.61", "H 0.88 -0.25 0.43", "O -1.76 -2.18 -0.70", "O 0.39 2.53 -2.32", "O -1.79 0.48 -2.53", "O 1.38 -0.58 -2.85", "Ga -2.23 -1.26 -2.23", "Ga -0.69 -3.35 -1.62", "Ga 0.89 -0.90 -4.62", "In 1.65 2.59 -4.06", "O 1.16 -3.31 -1.21", "Zn 2.35 -2.13 -1.96", "O 0.99 0.88 -5.18", "Zn 3.40 0.23 -2.71", "Ga -0.70 3.97 -2.66", "O -0.96 -2.39 -3.16", "O 3.20 2.07 -2.66", "In -2.56 1.77 -4.03"]}, "run_times": ["the ground state of a slab in VASP, in PBEsol and then r²SCAN and then HSE06, with its answer to a field (97 atoms): 918 s on 16 vCPUs (Intel Xeon).", "a core hole of a slab in VASP, in PBEsol and then r²SCAN and then HSE06, 2 runs (97 atoms): 940 to 948 s each on 16 vCPUs (AMD EPYC, Intel Xeon)."]}